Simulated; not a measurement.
{"formula": "Y11Nb3O24", "space_group": "P1", "property": "Seebeck coefficient against doping and temperature", "of": {"carriers": "electrons"}, "method": {"name": "Boltzmann equation at a constant relaxation time, on r²SCAN's bands with spin–orbit coupling", "program": "The DFT code and BoltzTraP2 26.3.1", "known_error": "In our only tests with gaps over 1 eV in r²SCAN, on three oxides and TiCoSb, whose gaps reach 2.2 eV, it fell short of all 14 measured coefficients, typically by a third."}, "notes": ["BoltzTraP2 interpolated the bands from 96 k-points that symmetry leaves distinct, and misses further points near the edges by about 3 meV.", "Each mass is that of one parabolic band with as many electrons and the same conductivity or Seebeck coefficient.", "While one sign of carrier conducts, the coefficient depends on how the relaxation time changes with energy, and not on its length. The second set of values has scattering in proportion to the density of states, which in doped crystals missed measurements by more, nearly always falling short, and sometimes had the wrong sign.", "The highest power factor is sought among the dopings of 10¹⁷ to 10²¹ per cm³ that give the coefficient the carriers' own sign, and leave the Fermi level within 0.5 eV of the gap.", "Doping only moves the Fermi level in the static crystal's bands, which is crude at 10²¹ per cm³. Phonon drag and polarons are left out, and whether the crystal can be so doped or so heated isn't calculated.", "The remaining notes are on the crystal's structure and ground state.", "In a wide-gap oxide of Ti, V, Nb, Ta, Mo or W, the gap in r²SCAN is typically 0 to 15% below the measured edge of absorption, by our tests."], "caution": "Some of these results are doubtful; see the notes after them.", "structure": {"cell": {"a": 8.298, "b": 8.341, "c": 8.4, "alpha": 70.84, "beta": 72.43, "gamma": 71.55}, "sites": [["Y", "1a", 0, 0, 0], ["Y", "1a", 0.0204, 0.8065, 0.6688], ["Y", "1a", 0.1928, 0.3597, 0.8846], ["Y", "1a", 0.2224, 0.1716, 0.547], ["Y", "1a", 0.3222, 0.9756, 0.2096], ["Y", "1a", 0.4964, 0.4984, 0.4829], ["Y", "1a", 0.5272, 0.3044, 0.1543], ["Y", "1a", 0.6888, 0.8657, 0.3792], ["Y", "1a", 0.715, 0.6658, 0.0452], ["Y", "1a", 0.8331, 0.4644, 0.6923], ["Y", "1a", 0.8868, 0.1964, 0.3512], ["Nb", "1a", 0.1001, 0.5956, 0.2815], ["Nb", "1a", 0.4001, 0.6835, 0.8271], ["Nb", "1a", 0.6059, 0.0815, 0.7666], ["O", "1a", 0.0108, 0.3782, 0.4073], ["O", "1a", 0.034, 0.2408, 0.7827], ["O", "1a", 0.0963, 0.1706, 0.1104], ["O", "1a", 0.1175, 0.0065, 0.4537], ["O", "1a", 0.1865, 0.802, 0.1727], ["O", "1a", 0.2107, 0.8894, 0.7831], ["O", "1a", 0.2713, 0.5255, 0.0262], ["O", "1a", 0.2862, 0.5992, 0.6936], ["O", "1a", 0.3163, 0.4416, 0.3597], ["O", "1a", 0.3969, 0.2278, 0.6747], ["O", "1a", 0.4436, 0.0749, 0.354], ["O", "1a", 0.4725, 0.1635, 0.9811], ["O", "1a", 0.5074, 0.8576, 0.8767], ["O", "1a", 0.5357, 0.7502, 0.2789], ["O", "1a", 0.5816, 0.6678, 0.6145], ["O", "1a", 0.6076, 0.5138, 0.9248], ["O", "1a", 0.6816, 0.417, 0.2542], ["O", "1a", 0.6988, 0.2913, 0.6364], ["O", "1a", 0.7441, 0.9874, 0.5636], ["O", "1a", 0.777, 0.0915, 0.1902], ["O", "1a", 0.8136, 0.9446, 0.8689], ["O", "1a", 0.9042, 0.7136, 0.1715], ["O", "1a", 0.9418, 0.5673, 0.8504], ["O", "1a", 0.9678, 0.6764, 0.486]], "relaxed_in": "r²SCAN", "starting_structure": "a guess, made by putting other elements into another crystal's structure, and relaxing or resizing it with learned potentials"}, "values": {"net_doping_per_cm3": [1e+18, 1e+19, 1e+20, 1e+21], "seebeck_coefficient_microvolt_per_K": {"300 K": [-696, -498, -298, -88], "600 K": [-735, -537, -338, -134], "900 K": [-761, -562, -364, -162]}, "seebeck_coefficient_with_scattering_by_density_of_states_microvolt_per_K": {"300 K": [-670, -472, -274, -76], "600 K": [-730, -532, -334, -136], "900 K": [-762, -563, -365, -166]}, "seebeck_coefficient_by_axis_microvolt_per_K": {"best conducting": {"300 K": [-698, -500, -300, -88], "600 K": [-727, -528, -329, -121], "900 K": [-747, -549, -350, -145]}, "second": {"300 K": [-688, -490, -290, -78], "600 K": [-727, -529, -330, -128], "900 K": [-762, -563, -365, -168]}, "third": {"300 K": [-754, -556, -361, -194], "600 K": [-847, -649, -450, -244], "900 K": [-833, -635, -435, -222]}}, "conductivity_over_relaxation_time_1e18_per_ohm_m_s": {"300 K": [0.002, 0.02, 0.19, 1.4], "600 K": [0.001, 0.01, 0.1, 0.81], "900 K": [0.0007, 0.007, 0.069, 0.59]}, "conductivity_over_relaxation_time_by_axis_1e18_per_ohm_m_s": {"best conducting": {"300 K": [0.0037, 0.037, 0.36, 2.7], "600 K": [0.0019, 0.019, 0.19, 1.5], "900 K": [0.0012, 0.012, 0.12, 1.0]}, "second": {"300 K": [0.002, 0.02, 0.19, 1.3], "600 K": [0.00098, 0.0098, 0.095, 0.74], "900 K": [0.00065, 0.0065, 0.064, 0.54]}, "third": {"300 K": [0.00018, 0.0018, 0.017, 0.15], "600 K": [0.00021, 0.0021, 0.021, 0.22], "900 K": [0.00022, 0.0022, 0.022, 0.22]}}, "fermi_level_above_the_conduction_band_bottom_eV": {"300 K": [-0.17, -0.11, -0.05, 0.02], "600 K": [-0.38, -0.27, -0.14, -0.01], "900 K": [-0.61, -0.43, -0.25, -0.06]}, "conductivity_mass_in_electron_masses": {"300 K": [14, 14, 15, 20], "600 K": [27, 27, 28, 35], "900 K": [40, 40, 41, 48]}, "seebeck_mass_in_electron_masses": {"300 K": [4.8, 4.8, 4.7, 3.1], "600 K": [3.2, 3.2, 3.2, 2.6], "900 K": [2.6, 2.6, 2.6, 2.3]}, "highest_power_factor_over_relaxation_time_1e10_W_per_m_K2_s": {"300 K": 2.2, "600 K": 1.8, "900 K": 1.6}, "doping_at_that_power_factor_per_cm3": {"300 K": 3e+20, "600 K": 5e+20, "900 K": 7e+20}, "seebeck_coefficient_at_that_power_factor_microvolt_per_K": {"300 K": -204, "600 K": -203, "900 K": -199}, "gap_of_these_bands_eV": 3.73}, "ground_state": {"method": "r²SCAN", "program": "dft", "energy_above_hull_meV_per_atom": 0, "magnetic_order": "none"}, "notes_on_the_results": {"notes": ["The electrons are so heavy that they may hop rather than move in bands, which the calculation assumes.", "The bands have a gap of 3.73 eV, against a gap of 3.73 eV without spin–orbit coupling.", "Within 0.3 eV of their bottom, the conduction bands have minima at the zone-boundary point k = (0.5, 0, 0.5) (one valley), at Γ (one valley, 0.12 eV higher) and at the zone-boundary point k = (0, 0.5, 0) (one valley, 0.29 eV higher). Here k is in the reciprocal axes of the conventional cell. Valleys with a barrier of under 15 meV between them count as one.", "The values without an axis are for grains of all orientations side by side. In so low a symmetry the axes are the conductivity's principal ones, which are found anew at each doping and temperature. It can conduct under 5% as well along the third as it does at best, so the coefficient there is of little use."]}, "run_times": {"this_property": ["r²SCAN+SOC single point with band energies, 2 runs (38 atoms, 3×3×3 k-mesh): 80 s (bands at 42 k-points) and 7.2 min (bands at 94 k-points) on 16 vCPUs.", "BoltzTraP2, band interpolation and Boltzmann transport (38 atoms, 68 bands, 96 irreducible k-points): 8 s on 4 vCPUs (AMD EPYC).", "BoltzTraP2, band interpolation and search for valleys (38 atoms, 68 bands, 96 irreducible k-points): 3 s on 4 vCPUs (AMD EPYC).", "Together these used 2.3 vCPU-hours."]}}